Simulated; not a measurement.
{"formula": "BiTeI", "space_group": "P3m1", "property": "the optical frequencies, with the atoms that move in each", "method": {"name": "lattice dynamics at Γ, starting from the crystal as relaxed in AM05", "program": "VASP 6.6.1", "run_in": "AM05", "as_run": ["VASP calculated the vibrations at Γ from displacements in AM05, for the relaxed crystal."], "in_general": "The harmonic frequencies at the zone centre of the primitive cell are calculated in the ground state's own method and magnetic order, for a metal or an insulator. They leave out the longitudinal shift, anharmonicity and the rest of the zone, so they can't show that a crystal is stable. Against 15 or more crystals' measurements, r²SCAN's and HSE06's highest frequency was typically 2 or 3% off, more if soft. Our DFT code gives the force constants, or VASP the forces on displaced atoms, from which our own scripts take them. The scripts impose the crystal's symmetry and the acoustic sum rule, and find the modes.", "caveats": ["It is sometimes given in P3, a subgroup of this structure's P3m1."]}, "notes": ["VASP calculated the vibrations at Γ from displacements in AM05, for the relaxed crystal."], "caution": "Some of these results are doubtful; see the notes after them.", "values": {"lowest_optical_vibration_at_Γ_in_cm⁻¹": 63, "highest_vibration_at_Γ_without_the_longitudinal_shift_in_cm⁻¹": 151}, "structure": {"cell": {"a": 4.367, "c": 10.385}, "sites": [["Bi", "1a", 0, 0, 0], ["Te", "1b", "1/3", "2/3", 0.1627], ["I", "1c", "2/3", "1/3", 0.8032]], "relaxed_in": "AM05", "starting_structure": "a calculated one from the Materials Project"}, "notes_on_the_results": {"notes": ["Optical vibrations at Γ in cm⁻¹, each with the element that has the largest share of its kinetic energy: 63 (×2, 67% I), 100 (67% I), 107 (×2, 72% Te), 151 (50% Bi). In a polar crystal these are the transverse frequencies.", "Each element's frequency in cm⁻¹, if one of its atoms moved in every primitive cell, all in step, with the other atoms held, as a root mean square over sites and directions: Bi 81, Te 99 and I 70. The root mean square of all the frequencies at Γ, with the three acoustic ones as zero, is 84 cm⁻¹."], "on_the_method": {"caveats": ["Its layers, chains or molecules are all but unbound in this functional, so its volume probably depends on where the relaxation stopped."]}}, "run_times": {"this_calculation": ["VASP, AM05 forces in one displaced cell for Γ phonons, 6 runs (3 atoms, 108 k-points): 3.8 to 5.5 min each on 16 vCPUs, summing to 27 min."]}}